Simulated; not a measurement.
{"formula": "Zn2Mo3O8", "space_group": "P6_3mc", "property": "quasiparticle band gap", "method": {"name": "G₀W₀ from r²SCAN, without phonons or spin–orbit coupling, but for the values that name the coupling", "program": "dft", "known_error": "In our tests on 47 oxides of early transition metals, G₀W₀ from r²SCAN was nearly always too wide: by 0.3 eV on average against ten band gaps, and by 1.2 against 37 edges of absorption. With Ti, V or Cr that is probably partly because our basis is incomplete."}, "notes": ["For the gap with spin–orbit coupling, each band edge is moved as the coupling moves it in r²SCAN.", "Excitons absorb light below this gap: by some tens of meV in a covalent semiconductor, by up to several tenths of an eV in an oxide, and by 1 to 4 eV where molecular ions or separate groups, such as NO₂⁻ or VO₄³⁻, hold them.", "The DFT code gives the quasiparticle levels, and our own scripts extrapolate them in plane waves and k-points and interpolate them onto a denser mesh of k-points.", "Coordinates of k are in the reciprocal axes of the conventional cell.", "The remaining notes are on the crystal's structure and ground state.", "A U works against bonds between atoms of Mo or W, and favours moments in their place. There are such bonds in this crystal, whose energy above the hull may therefore be much too high, unless the competing phases have them too."], "structure": {"cell": {"a": 5.773, "c": 9.91}, "sites": [["Zn", "2b", "1/3", "2/3", 0], ["Zn", "2b", "1/3", "2/3", 0.4318], ["Mo", "6c", 0.1454, 0.8546, 0.6982], ["O", "2a", 0, 0, 0.0554], ["O", "2b", "1/3", "2/3", 0.8039], ["O", "6c", 0.1669, 0.8331, 0.3146], ["O", "6c", 0.4882, 0.5118, 0.5831]], "relaxed_in": "r²SCAN+U (U = 2.7 eV on Mo)", "starting_structure": "a measured one from the Crystallography Open Database"}, "values": {"band_gap_eV": 2.9, "gap_type": "indirect, but nearly direct", "valence_top_at": "near k = (0.4, 0.2, 0)", "conduction_bottom_at": "M", "least_direct_gap_eV": 2.93, "least_direct_gap_at": "M", "numerical_error_eV": 0.06, "quasiparticle_weight_at_valence_top": 0.76, "quasiparticle_weight_at_conduction_bottom": 0.74, "gap_between_the_same_states_in_r²SCAN_eV": 1.91, "gap_between_the_same_states_with_bare_exchange_eV": 9.6, "band_gap_with_spin_orbit_eV": 2.9, "least_direct_gap_with_spin_orbit_eV": 2.93}, "measured": ["Measured: band gap 1.9 eV.", "Measured: band gap 1.75 eV (polar hexagonal A2Mo3O8 (kamiokite type), single crystal, optical transmittance).", "Measured: smallest direct gap 1.9 eV (single crystal, photoelectrochemical photocurrent spectrum)."], "ground_state": {"method": "r²SCAN+U", "program": "dft", "energy_above_hull_meV_per_atom": 94, "band_gap_eV": 2.4, "magnetic_order": "none"}, "notes_on_the_results": {"notes": ["G₀W₀ starts from r²SCAN without the U, whose gap on this structure is 1.91 eV.", "At their nearest, the two edges' k-points lie 0.22 Å⁻¹ apart.", "Other k-points, in another valley or along a flat band, lie so near an edge in energy that whether the gap is direct is too close to tell. Taken at face value, the valence band is 0.02 eV lower at H than at a point near k = (0.4, 0.2, 0), and the conduction band is 0.02 eV higher at L than at M.", "On 24 k-points, with the screening and the empty bands cut off at 100 eV, G₀W₀'s gap is an unconverged 2.88 eV. Extrapolating the mesh, from 8 and 24 points, changes that by −0.02 eV. Extrapolating the basis, by runs with harder PAW files and cutoffs of up to 260 eV on a coarser mesh, and by a remainder that is fitted to higher cutoffs in small cells, changes it by +0.04 eV. An edge lies between the mesh's points, where the correction is interpolated. The numerical error is about ±0.06 eV, mostly from the basis.", "Spin–orbit coupling changes r²SCAN's gap by under 0.02 eV."]}, "run_times": {"this_property": ["G₀W₀@r²SCAN quasiparticle energies with their ground state, 4 runs (26 atoms): from 20 s (4 k-points, 764 bands, 100 eV screening cutoff) to 77 s (4 k-points, 1,507 bands, 165 eV screening cutoff) on 4 vCPUs (AMD EPYC), summing to 3.3 min.", "G₀W₀@r²SCAN quasiparticle energies with their ground state, 2 runs (26 atoms): 86 s (24 k-points, 764 bands, 100 eV screening cutoff) and 88 s (4 k-points, 2,853 bands, 260 eV screening cutoff) on 16 vCPUs.", "r²SCAN+U single point with band energies, 2 runs (26 atoms, 196 k-points): 35 s (bands at 4 k-points) and 49 s (bands at 3 k-points) on 4 vCPUs.", "r²SCAN single point, 2 runs (26 atoms): 19 s (48 k-points) and 20 s (196 k-points) on 4 vCPUs.", "r²SCAN single point with band energies (26 atoms, 48 k-points, bands at 50 k-points): 18 s on 16 vCPUs (AMD EPYC).", "r²SCAN single point with band energies, 2 runs (26 atoms, 48 k-points): 16 s (bands at 5 k-points) and 24 s (bands at 24 k-points) on 4 vCPUs.", "r²SCAN+SOC single point with band energies (26 atoms, 48 k-points, with a search for the band edges over many further k-points): 26 s on 16 vCPUs (Intel Xeon).", "Together these used 82 vCPU-minutes."]}}